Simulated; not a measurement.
{"formula": "Zn4P6N12S", "space_group": "I-43m", "property": "point defect", "of": {"defect": "Zn vacancy"}, "method": {"name": "r²SCAN supercell at one k-point, searched from several starting structures in PBEsol, corrected for its size, and set against HSE06's band edges", "program": "VASP 6.6.1, with our DFT code for the band edges and the permittivity, and pydefect 0.10.1 for the correction", "known_error": "This sort of defect wasn't checked systematically, but donors' levels deeper than 0.1 eV were 0.4 eV from measured ones on average, and anion vacancies' 0.6 eV, and localised holes were up to 0.8 eV too deep; formation energies were 0.5 eV off for Schottky and Frenkel pairs, nearly all in halides, and a like calculation of neutral oxygen vacancies was 0.8 eV off."}, "notes": ["At a charge of 0 or above, the vacancy's holes can bond the anions around it in many ways. So further starting structures brought those anions together, or moved one towards the empty site. The most promising new structures, if any, were also relaxed in r²SCAN, and count where it finds them clearly lower. A still lower one isn't ruled out.", "The remaining notes are on the crystal's structure and ground state.", "The gap in r²SCAN is typically 20 to 30% too narrow, by our tests."], "caution": "Some of these results are doubtful; see the notes after them.", "values": {"host_band_gap_eV": 5.83, "stable_charges": null, "transition_levels": [{"charges": "0/-1", "above_valence_band_eV": null, "below_conduction_band_eV": null}, {"charges": "-1/-2", "above_valence_band_eV": 1.95, "below_conduction_band_eV": 3.88, "kind": "hole localised at the defect"}], "formation_energy_with_fermi_level_at_valence_band_top_eV": {"+4": 1.47, "+3": 1.64, "+2": 2.36, "0": null, "-1": 5.67, "-2": 7.62}, "formation_energy_with_fermi_level_in_mid_gap_eV": 1.79, "growth_for_these_energies": {"chemical_potentials_from_elements_at_0_K_eV": {"Zn": -0.99}, "in_equilibrium_with": ["elemental P", "solid ZnS from the Materials Project", "solid ZnP₂ from the Materials Project"]}, "opposite_growth": {"chemical_potentials_from_elements_at_0_K_eV": {"Zn": -0.2}, "in_equilibrium_with": ["solid ZnS from the Materials Project", "solid ZnP₂ from the Materials Project", "solid Zn₃P₂ from the Materials Project"], "adds_to_formation_energy_eV": 0.8}, "unpaired_electrons": {"-1": 1, "-2": 0}, "capture_of_a_carrier": {"charge_before": -1, "captures": "electron", "zero_phonon_line_eV": 3.88, "relaxation_energy_eV": 0.68, "mean_phonon_energy_meV": 48, "huang_rhys_factor": 14.0, "classical_barrier_to_nonradiative_capture_eV": 3.78, "emission_peak_if_radiative_eV": 3.2, "emission_width_at_300_K_eV": 0.5}}, "structure": {"cell": {"a": 8.176}, "sites": [["Zn", "8c", 0.1658, 0.1658, 0.1658], ["P", "12d", 0.25, 0.5, 0], ["N", "24g", 0.1401, 0.1401, 0.41], ["S", "2a", 0, 0, 0]], "relaxed_in": "r²SCAN", "starting_structure": "a calculated one from the Materials Project"}, "ground_state": {"method": "r²SCAN", "program": "our DFT code", "energy_above_hull_meV_per_atom": 0, "magnetic_order": "none"}, "notes_on_the_results": {"notes": ["Charges from +4 to −2 were calculated, in a supercell of 92 atoms whose images lie 11.6 Å apart. There, at one mean-value k-point, away from Γ, VASP relaxed 37 defect structures with PBEsol, and then, with r²SCAN, the best at each charge that the defect held. A relaxation stops, often at its first step in the second functional, once it is predicted to gain under 4 meV more in the first or 8 meV in the second, and that gain is counted. One that runs out of steps may have up to 50 meV left. The size correction (after Kumagai and Oba) uses a static permittivity of 8.1.", "Aligned by the mean electrostatic potential, HSE06's valence-band top lies 0.68 eV below r²SCAN's, and its conduction-band bottom 0.34 eV above r²SCAN's, whose gap is 4.81 eV with the supercell's settings. Unless it is said below, a deep level stays put while those edges move, so its depth changes by that edge's shift.", "The level (0/−1) isn't given: a further hole may well be held like the one before it, but this method can't show how deeply. At the level (−1/−2) the hole is localised on a single S (one with 3 Zn neighbours). Its energy is taken from the orbital that it empties, in the distorted cell with that orbital filled, since r²SCAN would spread it out, and moves with the valence-band top from r²SCAN to HSE06.", "At a charge of −2, its 3 nearest N (at first 2.02 Å away) move about 0.05 Å outwards, and its nearest S (at first 2.35 Å away) moves about 0.05 Å outwards. At a charge of +2, one S atom nearby moves 2.3 Å, into the empty site, and then has 2 N at 1.76 Å. At a charge of +3, with one unpaired electron and 78% of the atoms' spin on one S and one N, one S atom nearby moves 2.5 Å, into the empty site, and then has 2 N at 1.72 Å. At a charge of +4, one S atom nearby moves 2.7 Å, into the empty site, and then has 3 N at 1.75 Å. At a charge of −1 the defect has the localised hole. 79% of its orbital is on one S. The S's 3 bonds to Zn, of 2.26 Å, lengthen by between 0.09 and 0.12 Å. The S moves 0.24 Å relative to those neighbours.", "By these energies the crystal can't form from N₂ at 1000 K and 1 bar (−1.03 eV for N), so the growth that needs the least of that gas is taken, whether or not it is the best.", "At a charge of −1 the defect can capture an electron from the conduction-band bottom, which frees 3.88 eV. The atoms then move, by 3.0 amu^½ Å in mass-weighted distance, and give 0.68 eV to phonons, so the emission peaks at 3.20 eV. Of that relaxation, 0.23 eV is the correction for the cell's size, mostly for the ions' polarisation beyond it. The motion and its forces are only those within the cell. By the forces that set off that motion, the phonons' mean energy is 48 meV, and so the Huang–Rhys factor is 14. That makes the band 0.43 eV wide at half its height in the cold, and 0.50 eV at 300 K. The two states' parabolas cross 3.8 eV up, which is the classical barrier to capture without light. Any error in HSE06's gap passes into these energies. Stiff modes rule the phonons' mean energy, so the Huang–Rhys factor is a lower bound. In our tests in GaN, this method's emission peaks were 0.15 to 0.9 eV too low.", "These further numbers aren't settled. A state at a charge of 0 isn't counted, since this method can't put a further, loosely held hole on the same footing as the trapped first one. If it is counted, then by r²SCAN's own states, at +4, +3, +2, +1, 0, −1 and −2, without the trapped one, the metastable (0/−1) lies 0.48 eV above the valence-band top, and (+2/−1) lies 1.21 eV above the valence-band top. A carrier in a wide orbital is counted from its band edge there, and moves with it from r²SCAN to HSE06. The energy of so spread a hole depends on the cell. At its one k-point, the perfect crystal's highest filled level lies 0.07 eV below the valence-band top.", "By this method a hole also traps itself in the perfect crystal, by perhaps 0.22 eV, so no more than the rest of its depth binds it to the defect. Whether a charge more positive than 0 is stable isn't known, since that turns on an energy that this method can't give.", "These numbers aren't settled, and are only for information. The charges that came out stable are +4, +3, +2, −1 and −2. With the Fermi level at the valence-band top, the formation energy came out at 3.98 eV at a charge of +1 and 5.42 eV or less at 0. A bound isn't a run's energy, but that of the next charge with a weakly bound carrier added. Counted from the valence-band top, the runs put the level (+4/+3) at 0.17 eV, the level (+3/+2) at 0.73 eV and the level (+2/−1) at 1.10 eV.", "With the Fermi level less than 2.02 eV below the conduction-band bottom its energy is below zero, so it would form until it had pushed the Fermi level back.", "The size correction reaches 2.9 eV, so the energy at a charge of +4 and +3 is less sure. At a charge of +4 it has in effect become S on Zn's site beside a vacancy of S. No barrier to that change was calculated, so a plain vacancy may persist, with other levels. Only the nearest neighbours are listed, so longer bonds may be left out. HSE06 often makes so wide a gap too narrow, by a few tenths of an eV or, in the widest, by over 2 eV, so levels may lie further from one edge or both than is given, and one just inside the true gap may be missed. The edges' error also passes into the formation energies of charged states, and of those with a shallow or localised carrier."]}, "run_times": {"this_property": ["Our DFT code, r²SCAN single point (23 atoms, 32 k-points): 10 s on 4 vCPUs (AMD EPYC).", "Our DFT code, HSE06 single point with band energies (23 atoms, 3×3×3 k-mesh, bands at 4 k-points): 62 s on 16 vCPUs (AMD EPYC).", "Our DFT code, r²SCAN single point with band energies (23 atoms, 4×4×4 k-mesh, bands at 4 k-points): 13 s on 4 vCPUs (AMD EPYC).", "Our DFT code, r²SCAN DFPT Γ-point phonons, permittivity and Born charges with their ground state (23 atoms, 32 k-points, further k-points of its own for the field's response): 43 s on 16 vCPUs (AMD EPYC).", "pydefect, finite-size charge corrections, 42 runs: 2 to 3 s each on 4 vCPUs, summing to 86 s.", "Its runs, timed or not, include those on the perfect crystal, and any on an element, but not those behind its hull of competing phases."]}}